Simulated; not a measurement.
{"formula": "Zr5SbP2", "space_group": "I4/mcm", "property": "electric field gradients and quadrupole couplings", "method": {"name": "r²SCAN", "program": "dft", "known_error": "In our tests on 74 crystals, 83 quadrupole couplings of various elements lay typically 10% from the measured ones, and within 25% four times in five, though small ones can be far off."}, "notes": ["The gradients are for atoms at rest. Vzz is the tensor's principal value of largest size. A coupling is the size of eQVzz/h, for the isotope's tabulated quadrupole moment Q (Stone, IAEA, INDC(NDS)-0833, 2021). A site's number counts its element's sites in the structure's order.", "Spin–orbit coupling is left out, which can move the gradients at and beside Sb. In our tests it moved some heavy elements' by next to nothing, and Bi's in Bi₂Se₃ by over half."], "caution": "Some of these results are doubtful; see the notes after them.", "structure": {"cell": {"a": 7.031, "c": 12.626}, "sites": [["Zr", "4c", 0, 0, 0], ["Zr", "16l", 0.1576, 0.6576, 0.1394], ["Sb", "4a", 0, 0, 0.25], ["P", "8h", 0.3574, 0.8574, 0]], "relaxed_in": "r²SCAN", "starting_structure": "a guess, made by putting other elements into another crystal's structure, and relaxing or resizing it with learned potentials"}, "values": {"sites": {"Zr1": {"Vzz_1e21_V_per_m2": 2.81, "asymmetry": 0.0, "isotope": "91Zr", "quadrupole_coupling_size_MHz": 12.0, "highest_NQR_line_MHz": 3.59}, "Zr2": {"Vzz_1e21_V_per_m2": -3.89, "asymmetry": 0.5, "isotope": "91Zr", "quadrupole_coupling_size_MHz": 16.5, "highest_NQR_line_MHz": 4.75}, "Sb": {"Vzz_1e21_V_per_m2": 6.31, "asymmetry": 0.0, "Vzz_axis": "along c (towards a neighbouring Zr)", "isotope": "121Sb", "quadrupole_coupling_size_MHz": 82.9, "highest_NQR_line_MHz": 24.9}, "P": {"Vzz_1e21_V_per_m2": 2.32, "asymmetry": 0.19}}}, "ground_state": {"method": "r²SCAN", "program": "dft", "energy_above_hull_meV_per_atom": 0, "magnetic_order": "none"}, "notes_on_the_results": {"notes": ["By Löwdin's projections, Sb's p orbital along the axis of Vzz holds 1.22 electrons, and the two across it 1.26 each on average. These counts move charge from anions to cations, so they compare only between sites with like neighbours, and to about 0.03 electron. In our tests an imbalance of under 0.2 electron followed the gradient poorly.", "At Zr1, Zr2 and P, a coarser mesh of k-points may change the gradient by up to a quarter, or by 0.04 × 10²¹ V/m² where it is small."]}, "run_times": {"this_property": ["r²SCAN single point with electric field gradients (16 atoms, 600 k-points): 11 s on 16 vCPUs (AMD EPYC).", "r²SCAN single point with electric field gradients (16 atoms, 288 k-points): 25 s on 4 vCPUs (AMD EPYC).", "r²SCAN single point (16 atoms, 288 k-points): 37 s on 4 vCPUs (AMD EPYC).", "Together these used 7.1 vCPU-minutes."]}}